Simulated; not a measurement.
{"formula": "Fe2Rh4ZnAl", "space_group": "P4/mmm", "property": "optical response and colour of a metal", "method": {"name": "r²SCAN", "program": "dft", "known_error": "In our tests on 21 metals, its reflectance near 633 nm missed the measured one by 4 percentage points in the median, but by 19 to 28 in copper, TiN and AuAl₂, and in an earlier test by 38 in VN."}, "notes": ["The spectrum is that of independent particles, without local fields or spin–orbit coupling. The free electrons' damping isn't calculated, but taken as 0.1 eV. The transitions between bands are smeared by 0.1 eV, and their lifetimes, which would smooth peaks and dips, are left out.", "A reflectance is a flat surface's at normal incidence, and the colour is that of its mirror reflection in daylight. They and ε are means over polarisations. The film is free-standing and has that mean ε, and the sunlight is AM1.5G. The sphere is far smaller than the wavelength, and a value for a range is a mean over photon energy.", "These are the figures of the magnetic order that is given, and can change much with that order. The plasma energy and colour can be far off if the moments are false.", "The lowest plasmon is taken as the first energy at which ε₁ rises through zero with an ε₂ under 2, or under 5 if that zero is sharp. The strongest peak of energy loss can lie far higher. Over 8 eV ε₁ often grazes zero, so the plasmon can be many eV wide, and another zero could have counted. Its energy hasn't been tested against measurement.", "The remaining notes are on the crystal's structure and ground state.", "r²SCAN can give a metal moments that are too large, or that the real one lacks, and can choose the wrong order."], "structure": {"cell": {"a": 4.216, "c": 5.969}, "sites": [["Fe", "1a", 0, 0, 0], ["Fe", "1d", 0.5, 0.5, 0.5], ["Rh", "4i", 0, 0.5, 0.2474], ["Zn", "1b", 0, 0, 0.5], ["Al", "1c", 0.5, 0.5, 0]], "relaxed_in": "r²SCAN", "starting_structure": "a calculated one from the Open Quantum Materials Database"}, "values": {"unscreened_plasma_energy_of_free_electrons_eV": 4.19, "polarisation_of_plasmon_and_onset": "none, as they are those of the mean ε", "lowest_plasmon_eV": 16.89, "interband_onset_eV": null, "reflectance_percent": {"450 nm": 61, "550 nm": 59, "633 nm": 57, "650 nm": 57}, "permittivity_at_633_nm": {"ε1": 9.5, "ε2": 31}, "interband_ε2": {"0.5 eV": 6.7, "0.75 eV": 10, "1 eV": 16, "1.25 eV": 23, "1.5 eV": 35, "2 eV": 31, "3 eV": 20, "5 eV": 6.1}, "colour_CIELAB": {"L*": 81, "a*": 0, "b*": -2, "C*": 2}, "sunlight_absorbed_by_an_opaque_piece_percent": 43, "daylight_through_a_10_nm_film_percent": 14, "width_of_hyperbolic_range_eV": 0.0, "absorption_of_a_small_sphere_in_water_um2_per_um3": {"400 to 700 nm": 9.6, "700 to 1350 nm": 2.9}, "mean_interband_ε2_from_800_to_2500_nm": 18}, "ground_state": {"method": "r²SCAN", "program": "dft", "energy_above_hull_meV_per_atom": 0, "magnetic_order": "ferromagnetic"}, "notes_on_the_results": {"notes": ["The mean ε₁ first rises through zero at 0.69 eV, but with an ε₂ of 14 that is too damped to count as a plasmon. The lowest zero that is sharp, or has little loss, is the plasmon at 16.89 eV.", "Up to 8 eV, the mean ε₂ of the transitions between bands has a local peak of 35 at 1.6 eV. It is already over 1 at 0.3 eV, the lowest energy that is looked at, so no onset is given. A clear window, in which it stays under 1 just above the plasmon, is looked for only where the plasmon lies under 5 eV.", "Between 0.5 and 5 eV, a small sphere of it in water absorbs with its most prominent peak at 0.67 eV, where its cross-section for each volume is 5.0 μm² per μm³ and ε is −2.8 + 14i for the polarisation that absorbs most. By 5 eV that cross-section has risen further, to 83. The sphere's plasmon needs ε₁ near −3.5 and a small ε₂."]}, "run_times": {"this_property": ["r²SCAN single point with independent-particle optics (8 atoms, 810 k-points, 64 empty bands, k·p interpolation between the k-points, spin-polarised): 73 min on 4 vCPUs (AMD EPYC)."]}}